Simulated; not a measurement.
{"formula": "Bi5O7I", "space_group": "C2/m", "property": "refractive index and optical absorption", "method": {"name": "r²SCAN with spin–orbit coupling, by independent particles, with the shift that would give HSE06's gap without the coupling, and without excitons, local fields or phonons", "program": "dft", "known_error": "In our tests it missed 15 measured gaps of compounds of Tl, Pb or Bi by 0.4 eV on average, mostly too low, and eight refractive indices were 4% too high."}, "notes": ["Each transition is smeared by 0.1 eV, which limits how well an onset is placed.", "Local fields would lower the index and the absorption most for light polarised perpendicular to its layers. In our tests on four layered semiconductors, that index less the one within the layers was 0.2 to 0.6 too high, so a large birefringence may be half the real one, and a small one many times too small or of the wrong sign.", "The remaining notes are on the crystal's structure and ground state.", "Without spin–orbit coupling, a wide gap in r²SCAN+rVV10 of an oxide of Bi is typically within about 10% of the measured edge of absorption.", "With spin–orbit coupling a gap in r²SCAN+rVV10 is usually too narrow, so it needn't be nearer the real one than the gap without."], "caution": "The crystal's structure or ground state is in some doubt; see the notes after the results.", "structure": {"cell": {"a": 18.27, "b": 4.237, "c": 13.215, "beta": 107.83}, "sites": [["Bi", "4i", 0.0271, 0, 0.3598], ["Bi", "4i", 0.0986, 0, 0.1237], ["Bi", "4i", 0.2433, 0, 0.8707], ["Bi", "4i", 0.2952, 0, 0.6334], ["Bi", "4i", 0.3793, 0, 0.4125], ["O", "4i", 0.0914, 0, 0.5222], ["O", "4i", 0.1217, 0, 0.2939], ["O", "4i", 0.1991, 0, 0.7067], ["O", "4i", 0.2135, 0, 0.1205], ["O", "4i", 0.2714, 0, 0.4373], ["O", "4i", 0.3549, 0, 0.8349], ["O", "4i", 0.4352, 0, 0.5907], ["I", "4i", 0.4243, 0, 0.1233]], "relaxed_in": "r²SCAN+rVV10", "starting_structure": "a calculated one from the Materials Project"}, "values": {"refractive_index_at_long_wavelengths": 2.43, "electronic_permittivity": 5.9, "refractive_index_at_589_nm": 2.57, "refractive_index_at_589_nm_by_polarisation": {"at 45° from a": 2.5, "at 27° from c": 2.53, "along b": 2.68}, "birefringence_at_long_wavelengths": 0.133, "birefringence_at_589_nm": 0.172, "abbe_number": 13, "onset_of_direct_absorption_at_1_per_μm_eV": 3.37, "onset_above_band_gap_eV": 0.06, "onset_of_direct_absorption_at_10_per_μm_eV": 3.64, "direct_absorption_at_589_nm_per_μm": 0, "efficiency_of_an_ideal_solar_cell_0.5_μm_thick_by_direct_absorption_percent": 1.8}, "ground_state": {"method": "r²SCAN+rVV10", "program": "dft", "energy_above_hull_meV_per_atom": 12, "magnetic_order": "none"}, "notes_on_the_results": {"notes": ["Every transition is moved up by 0.59 eV, which without the coupling would make the least direct gap 3.82 eV, as in HSE06. The coupling narrows r²SCAN's least direct gap by 0.47 eV, to 2.76 eV, which the shift makes 3.35 eV. It narrows r²SCAN's band gap by 0.48 eV, and the same change turns the 3.79 eV in HSE06 into 3.31 eV.", "Some polarisation reaches 1 per μm at 3.35 eV, and at 3.47 eV all of them do, a spread of 0.12 eV. The first polarisation lies along b and the last at 36° from c, 90° apart.", "Up to 10 eV, the mean ε₂, smoothed by 0.1 eV, has a peak of 8.2 at 5.1 eV.", "Without the coupling, by the same functional and shift, absorption would reach 1 per μm at 3.86 eV, which is 0.07 eV above its band gap of 3.79 eV; the spread between polarisations would be 0.13 eV; the index at 589 nm would be 2.48; the Abbe number would be 16.7; a film's efficiency would be 0.2%.", "HSE06's own gap with the coupling is 3.19 eV, where this spectrum takes 3.31.", "The remaining notes are on the crystal's structure and ground state.", "The crystal lies 12 meV per atom above another structure of this formula, a measured one (COD 8104133) in space group Ibca.", "The ground state's band edges weren't searched for again with spin–orbit coupling, so its gap with that may be too wide."]}, "run_times": {"this_property": ["r²SCAN single point (26 atoms, 24 k-points): 19 s on 4 vCPUs (AMD EPYC).", "r²SCAN single point (26 atoms, 96 k-points): 13 s on 16 vCPUs (AMD EPYC).", "r²SCAN single point with band energies, 2 runs (26 atoms, 24 k-points): 13 s (bands at 36 k-points) and 24 s (bands at 64 k-points) on 16 vCPUs (AMD EPYC).", "HSE06 single point with band energies (26 atoms, 15 k-points, bands at 8 k-points): 35 s on 16 vCPUs (AMD EPYC).", "r²SCAN+SOC single point with band energies (26 atoms, 24 k-points, with a search for the band edges over many further k-points): 30 s on 16 vCPUs (AMD EPYC).", "r²SCAN+SOC single point with independent-particle optics (26 atoms, 60 k-points, 480-point k-mesh for the optics, 458 bands): 14 min on 16 vCPUs (AMD EPYC).", "r²SCAN single point with independent-particle optics (26 atoms, 60 k-points, 480-point k-mesh for the optics, 229 bands): 1.9 min on 16 vCPUs (AMD EPYC).", "r²SCAN single point with independent-particle optics (26 atoms, 40 k-points, 20-point k-mesh for the optics, 229 bands, k·p interpolation between the k-points): 3.0 min on 4 vCPUs (AMD EPYC).", "Together these used 4.9 vCPU-hours."]}}